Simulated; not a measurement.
{"formula": "Na7Al3O8", "space_group": "P-1", "property": "spin–orbit splittings at the band edges", "method": {"name": "r²SCAN with spin–orbit coupling", "program": "dft", "known_error": "In our tests on 11 semiconductors with no atom heavier than tellurium, r²SCAN's split-off energies were typically 5% under the measured ones (in Carrier and Wei, arXiv:cond-mat/0403409), while its gaps are usually too narrow, and its spin splittings have had only one test against measurement (Sakano et al., arXiv:1205.3005)."}, "notes": ["The bands, and so the gap, were made self-consistent with spin–orbit coupling, with no atom moved.", "The crystal has an inversion, which with time reversal keeps every level twofold, so no band's spins are split.", "Coordinates of k are in the reciprocal axes of the conventional cell.", "The remaining notes are on the crystal's structure and ground state.", "The gap in r²SCAN is typically 20 to 30% too narrow, by our tests."], "values": {"r²SCAN_gap_without_the_coupling_eV": 3.54, "r²SCAN_gap_with_the_coupling_eV": 3.54, "valence_top_at": "zone-boundary point k = (0, 0.5, 0)", "conduction_bottom_at": "Γ", "valence_spin_splitting_meV": 0, "valence_spin_splitting_coefficient_α_eV_Å": 0, "conduction_spin_splitting_meV": 0, "conduction_spin_splitting_coefficient_α_eV_Å": 0}, "structure": {"cell": {"a": 5.837, "b": 7.928, "c": 11.265, "alpha": 69.42, "beta": 89.61, "gamma": 70.98}, "sites": [["Na", "2i", 0.0268, 0.209, 0.2285], ["Na", "2i", 0.0507, 0.1925, 0.7387], ["Na", "2i", 0.1264, 0.5879, 0.0564], ["Na", "2i", 0.16, 0.5978, 0.5498], ["Na", "2i", 0.2243, 0.0187, 0.0507], ["Na", "2i", 0.2436, 0.9898, 0.5561], ["Na", "2i", 0.3504, 0.4002, 0.8318], ["Al", "2i", 0.3337, 0.404, 0.3418], ["Al", "2i", 0.4324, 0.8004, 0.3633], ["Al", "2i", 0.4576, 0.8247, 0.8551], ["O", "2i", 0.0345, 0.4901, 0.2694], ["O", "2i", 0.14, 0.9072, 0.3947], ["O", "2i", 0.1774, 0.8671, 0.9179], ["O", "2i", 0.279, 0.3011, 0.0353], ["O", "2i", 0.3433, 0.2652, 0.5063], ["O", "2i", 0.4321, 0.5939, 0.3374], ["O", "2i", 0.4496, 0.7181, 0.7389], ["O", "2i", 0.477, 0.0596, 0.7749]], "relaxed_in": "r²SCAN", "starting_structure": "a measured one from the Crystallography Open Database"}, "ground_state": {"method": "r²SCAN", "program": "dft", "energy_above_hull_meV_per_atom": 0, "magnetic_order": "none"}, "notes_on_the_results": {"notes": ["Without the coupling, neither edge is a threefold level that lies clear of the other bands, so no split-off energy is given."]}, "run_times": {"this_property": ["r²SCAN+SOC single point with band energies (36 atoms, 24 k-points, with a search for the band edges over many further k-points): 46 s on 16 vCPUs (AMD EPYC)."]}}